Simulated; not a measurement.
{"reaction": "AlEt3(PH3) → AlEt3 + PH3", "what": "Loss of PH3 from triethyl(phosphine)aluminium as a neutral molecule, in the gas", "ligands": {"Et": "ethyl", "PH3": "phosphine"}, "about": "Each species is calculated as one uncharged molecule in vacuum, in its lowest form found, whatever its form in a real solid, liquid or vapour. Molecules are chosen to fill series, and some have never been made.", "series": ["Loss of L from AlEt3L as a neutral molecule, in the gas", "Loss of PH3 from Al(PH3)Z3 as a neutral molecule, in the gas"], "method": {"program": "The DFT code, in Gaussian basis sets, with all electrons and scalar relativity (X2C).", "structures": "Shapes, conformers and spins were searched with the learned potential OrbMol-v2. The lowest few of each spin were then relaxed in PBE0-D3(BJ), which also gave the harmonic vibrations. That used x2c-TZVPPall on C and H, and the energies' basis on other atoms.", "energies": "Single points on those structures, each with a search for lower electronic states, in x2c-TZVPPall (quadruple zeta from K on) with added diffuse functions, and with no counterpoise correction. Open shells are unrestricted, and so is a singlet where that lowers it. Each species has the spin that is lowest in ωB97M-V, which is the main method. ωB97M(2) is a double hybrid.", "CCSD(T)": "On restricted Hartree–Fock orbitals, in x2c-TZVPPall, plus MP2's change on going to x2c-QZVPPall with added diffuse functions. Hf to Hg instead have cc-pwCVTZ-PP and cc-pwCVQZ-PP, with core potentials. The valence is correlated, with any shells just under it, and the rest is frozen. It isn't extrapolated to a complete basis.", "thermal_terms": "An ideal gas at 1 bar, of rigid rotors with PBE0-D3(BJ)'s unscaled harmonic vibrations. The entropy of modes under about 100 cm⁻¹ is damped by Grimme's formula. Only one conformer counts, so entropies and free energies of floppy molecules are rough. All the methods share these terms, and the spin–orbit shift.", "charges_and_bond_orders": "Intrinsic charges and spin populations come from the DFT code's own form of intrinsic atomic orbitals, and bond orders are Wiberg–Mayer indices in similar orbitals.", "spin_orbit_coupling": "Only degenerate radicals' first-order lowering is counted, from their PBE0 orbitals, or for a free atom from the DFT code's built-in PBE atom."}, "check_against_measurements": "On 25 measured binding enthalpies of neutral ligands (mostly CO on transition metals, and amines and ethers on group 13), ωB97M-V is off by a mean of 13 kJ/mol (12%), and misses the marks that were set beforehand. Its changes between like molecules are 52% off, and 23 of the 27 clear ones have the right sign. The other methods' mean errors are PBE0-D3(BJ) 14% (a miss), r²SCAN-D4 17% (a miss), ωB97M(2) 27% (a miss), CCSD(T) 9.9% on 18. CCSD(T)'s leaves out 2 cases with a free Cu atom or opposed spins, withheld by a rule made after this check showed that such values can be far off.", "check_of_the_search": "Of 139 random reactions that were searched again, with 2.5 times the effort and other random starts, 0 of 263 species and 2 of 32 saddles came out over 4 kJ/mol lower. The largest fall in a barrier was 41 kJ/mol (13%). The reaction enthalpies moved by a mean of 0.1 kJ/mol (0.04%). That leaves out 1 whose repeat hadn't ended.", "products_less_reactants": {"enthalpy_at_298_K_kJ_per_mol": {"ωB97M-V": 43.2, "PBE0-D3(BJ)": 52.5, "r²SCAN-D4": 48.8, "ωB97M(2)": 43.6, "CCSD(T)": 44.9}, "agreement": "The 5 values agree on its sign. They span 9 kJ/mol, or 22% of ωB97M-V's.", "its_parts_kJ_per_mol": {"ωB97M-V electronic energy": 49.7, "spin–orbit shift": 0.0, "PBE0-D3(BJ) zero-point energy": -7.2, "heating to 298 K": 0.7}, "PBE0-D3(BJ)_entropy_at_298_K_J_per_mol_K": 138, "ωB97M-V_Gibbs_energy_at_1_bar_kJ_per_mol": {"298 K": 2, "500 K": -27, "700 K": -55}, "D3(BJ)_dispersion's_part_of_PBE0's_value_kJ_per_mol": 16.9}, "the_broken_bond_in_PBE0-D3(BJ)": {"ligand": "PH3", "distances_Å": {"Al–P": 2.585}, "bond_order": 0.47, "relaxed_force_constant_N_per_m": 43, "ligand's_intrinsic_charge_e": 0.28, "ligand's_Bader_charge_e": 0.03, "electronic_energy_to_part_the_unrelaxed_fragments_kJ_per_mol": 74, "their_relaxation_afterwards_kJ_per_mol": {"the rest": -12, "the ligand": -4}}, "ceilings_on_the_rate": {"method": "A rough ceiling, as no path was searched: the equilibrium constant, times the rate at which the two products would rejoin if every collision of hard spheres 5 Å across did so, and at most kT/h. A barrier to rejoining, a change of spin or the need to line up makes the real rate lower, perhaps by powers of ten. It's the forward rate alone, in the high-pressure limit, so a small molecule at a reactor's pressure can be far slower, and a surface far faster. The rates aren't checked against measurements, and an error of 10 kJ/mol changes one 8-fold at 300 °C. The methods share their entropies, whose error can be tenfold too, and isn't in the spread.", "200 °C": {"log10_of_the_rate_per_s": {"ωB97M-V": 12.4, "PBE0-D3(BJ)": 11.4, "r²SCAN-D4": 11.8, "ωB97M(2)": 12.4, "CCSD(T)": 12.2}, "spread_across_methods_in_powers_of_ten": 1.0, "in_ωB97M-V": {"set_by": "the products' parting", "ΔH_kJ_per_mol": 41, "log10_of_the_prefactor_of_exp(−ΔH/RT)_per_s": 16.9}}, "300 °C": {"log10_of_the_rate_per_s": {"ωB97M-V": 13.1, "PBE0-D3(BJ)": 12.4, "r²SCAN-D4": 12.7, "ωB97M(2)": 13.1, "CCSD(T)": 13.1}, "spread_across_methods_in_powers_of_ten": 0.7, "at the cap that kT/h sets": ["ωB97M-V", "ωB97M(2)", "CCSD(T)"]}, "400 °C": {"log10_of_the_rate_per_s": {"ωB97M-V": 13.1, "PBE0-D3(BJ)": 13.1, "r²SCAN-D4": 13.1, "ωB97M(2)": 13.1, "CCSD(T)": 13.1}, "spread_across_methods_in_powers_of_ten": 0.1, "at the cap that kT/h sets": ["ωB97M-V", "r²SCAN-D4", "ωB97M(2)", "CCSD(T)"]}}, "species": [{"species": "AlEt3(PH3)", "name": "triethyl(phosphine)aluminium", "formula": "C6H18AlP", "spin": "singlet", "starts_relaxed": {"by the learned potential": 48, "by DFT, until clearly higher": 4}, "in_PBE0-D3(BJ)": {"bonds_to_the_centre": [{"ligand": "Et", "count": 3, "distances_Å": {"Al–C": 1.983}, "bond_order": 0.79, "relaxed_force_constant_N_per_m": 203, "ligand's_intrinsic_charge_e": -0.4}, {"ligand": "PH3", "count": 1, "distances_Å": {"Al–P": 2.585}, "bond_order": 0.47, "relaxed_force_constant_N_per_m": 43, "ligand's_intrinsic_charge_e": 0.28}], "angles_degrees": {"C–Al–C": [118], "C–Al–P": [97, 98]}, "centre's_charge_e": {"intrinsic": 0.91, "Bader": 2.29}, "dipole_moment_D": 2.98, "highest_filled_level_eV": -6.51, "orbital_gap_eV": 5.94, "zero_point_energy_kJ_per_mol": 576.7, "entropy_at_298_K_J_per_mol_K": 510, "strongest_harmonic_infrared_bands_[cm⁻¹,km/mol]": [[627, 117], [647, 159], [3013, 218], [3068, 201], [3094, 115]], "atoms_Å": "Al 0.000 0.000 0.000; C 1.589 1.093 -2.274; C 0.384 1.373 -1.379; H 2.522 1.049 -1.701; H 1.734 1.854 -3.047; H 1.496 0.130 -2.784; H 0.492 2.354 -0.900; H -0.516 1.466 -2.001; C 0.215 -2.897 0.665; C 0.177 -1.911 -0.501; H -0.669 -2.803 1.301; H 0.269 -3.941 0.341; H 1.081 -2.728 1.314; H 1.060 -2.047 -1.136; H -0.673 -2.154 -1.153; C -1.037 1.879 2.073; C -1.220 0.478 1.490; H -0.043 2.011 2.513; H -1.759 2.112 2.862; H -1.140 2.651 1.306; H -1.137 -0.272 2.286; H -2.248 0.374 1.117; P 2.223 0.210 1.302; H 3.399 -0.366 0.779; H 2.749 1.490 1.577; H 2.322 -0.316 2.607"}}, {"species": "AlEt3", "name": "triethylaluminium", "formula": "C6H15Al", "spin": "singlet", "starts_relaxed": {"by the learned potential": 32, "by DFT, until clearly higher": 3}, "in_PBE0-D3(BJ)": {"bonds_to_the_centre": [{"ligand": "Et", "count": 3, "distances_Å": {"Al–C": 1.967}, "bond_order": 0.82, "relaxed_force_constant_N_per_m": 216, "ligand's_intrinsic_charge_e": -0.37}], "angles_degrees": {"C–Al–C": [120]}, "centre's_charge_e": {"intrinsic": 1.12, "Bader": 2.27}, "dipole_moment_D": 0.02, "highest_filled_level_eV": -6.91, "orbital_gap_eV": 6.44, "zero_point_energy_kJ_per_mol": 506.6, "entropy_at_298_K_J_per_mol_K": 437, "strongest_harmonic_infrared_bands_[cm⁻¹,km/mol]": [[652, 193], [3007, 70], [3030, 155], [3090, 109], [3102, 104]], "atoms_Å": "Al 0.000 0.000 0.000; C 2.726 -1.173 0.277; C 1.542 -1.016 -0.677; H 3.141 -0.205 0.565; H 2.434 -1.675 1.203; H 3.542 -1.755 -0.160; H 1.177 -2.004 -0.990; H 1.870 -0.548 -1.614; C -1.163 1.589 2.236; C 0.007 0.689 1.842; H -1.109 1.916 3.279; H -2.123 1.083 2.108; H -1.203 2.491 1.620; H 0.057 -0.178 2.516; H 0.959 1.208 2.010; C -1.438 -0.164 -2.606; C -1.563 0.302 -1.155; H -1.220 -1.233 -2.669; H -2.350 0.013 -3.183; H -0.625 0.350 -3.125; H -2.421 -0.189 -0.676; H -1.816 1.369 -1.119"}}, {"species": "PH3", "name": "phosphine", "formula": "H3P", "smiles": "P", "spin": "singlet"}], "run_times": ["search over shapes, conformers and spins, with the learned potential OrbMol-v2, 3 runs (4 to 26 atoms): 8 to 333 s each on 4 vCPUs (AMD EPYC).", "PBE0-D3(BJ) relaxations and vibrations, in the DFT code, 2 runs (22 to 26 atoms): 84 to 329 s each on 8 vCPUs (AMD EPYC).", "single points in four functionals, with PBE0's charges and bond orders, in the DFT code, 2 runs (22 to 26 atoms): 69 to 157 s each on 8 vCPUs (AMD EPYC, Intel Xeon).", "PBE0-D3(BJ) relaxations and vibrations, in the DFT code (4 atoms): 8 s on 4 vCPUs (AMD EPYC).", "single points in four functionals, with PBE0's charges and bond orders, in the DFT code (4 atoms): 8 s on 4 vCPUs (AMD EPYC).", "CCSD(T) in a triple-zeta basis, and MP2 in a quadruple-zeta one, in the DFT code (26 atoms): 412 s on 32 vCPUs (AMD EPYC).", "CCSD(T) in a triple-zeta basis, and MP2 in a quadruple-zeta one, in the DFT code (22 atoms): 281 s on 16 vCPUs (AMD EPYC).", "CCSD(T) in a triple-zeta basis, and MP2 in a quadruple-zeta one, in the DFT code (4 atoms): 4 s on 4 vCPUs (AMD EPYC).", "PBE0-D3(BJ) single points of the two unrelaxed fragments, in the DFT code (22 atoms): 9 s on 8 vCPUs (AMD EPYC)."]}